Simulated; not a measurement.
{"formula": "Cs2VSe2S", "space_group": "C2/m", "property": "magnetic ground state among collinear orders", "method": {"name": "r²SCAN+rVV10", "program": "dft", "known_error": "On insulators without a U in our tests, it told rightly whether a magnet has a net moment or is an antiferromagnet in 124 of 135, missed measured ordered moments by 0.4 μB on average, and gave an order to 9 of 22 that really have none. Its competing phases and elements may have used any of our builds. Put on one zero, their energies agreed within 0.13 meV per atom in nine of ten, but about one magnetic run in fifty ended in another state."}, "caution": "Some of these results are doubtful; see the notes after them.", "structure": {"cell": {"a": 14.086, "b": 7.332, "c": 10.199, "beta": 126.34}, "sites": [["Cs", "4i", 0.0805, 0, 0.348], ["Cs", "4i", 0.2837, 0, 0.179], ["V", "4i", 0.4006, 0, 0.8431], ["Se", "4i", 0.2142, 0, 0.7743], ["Se", "4i", 0.3996, 0, 0.6193], ["S", "4g", 0, 0.2596, 0]], "relaxed_in": "r²SCAN+rVV10", "starting_structure": "a calculated one from the Open Quantum Materials Database"}, "values": {"magnetic_order": "none", "kind_of_order_is_decided_in_this_method": true, "net_moment_μB_per_formula_unit": 0.0}, "ground_state": {"method": "r²SCAN+rVV10", "program": "dft", "energy_above_hull_meV_per_atom": 9}, "notes_on_the_results": {"notes": ["No lower state came from starting with parallel or opposed spins. The first, coarse run had moments, which died in the relaxation.", "At its size, the gap in r²SCAN+rVV10 is typically 20 to 40% too narrow, by our tests, and can be under half the real one."]}}